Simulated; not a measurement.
{"formula": "K2SmHoTe4", "space_group": "P2/m", "property": "orbital make-up of the electronic states", "method": {"name": "r²SCAN+rVV10, with Löwdin's projections of the states", "program": "our DFT code", "known_error": "In our tests on 61 crystals, our DFT code and VASP agreed within 0.05 eV on a centre and 1 point on a share nine times in ten, but another choice of orbitals often changes a share by 10 to 60% of itself, and typically moves a centre by 0.1 eV, or by 0.3 for an early metal's d and 0.7 for a metal's p."}, "notes": ["Our DFT code projects the states on free atoms' orbitals, made orthogonal by Löwdin's method, and our own script averages over energy, so counts and shares are approximate.", "A shell's centre is the mean energy of the middle 80% of its filled states, over all its element's atoms, and its marks are the means around their 10% and 90% points. Its count includes its share of the bonds, so a formally empty shell has one too.", "Energies are from the valence-band top, and states are counted down to −17 eV. A shell may have gaps between its marks, so its centre is a mean and needn't be a level. Weight in a distant band can pull a mark far out, and the centre too.", "The shares of the highest filled and the lowest empty state are means over any states that are degenerate with them. Those within 0.3 eV can differ, since a flatter band nearby can outweigh that state.", "The rest of the states lies in shells that aren't named, such as most elements' outer s, or in no orbital, as between the atoms. Most metals' empty p shells aren't projected on, so their neighbours' counts and shares take in part of that weight.", "The d shells of Sm and Ho are wide enough to take in part of the neighbours' states, so their weight in the filled states can be too high.", "These states are calculated without spin–orbit coupling, which would split Te 5p.", "The remaining notes are on the crystal's structure and ground state.", "Sm and Ho are calculated as trivalent, with their 4f electrons held in the core, so those moments and levels are left out. Their PAW files are pslibrary's, regenerated with an added f projector that was set by agreement with VASP.", "Sm's empty 4f level may really lie below the conduction band, and narrow the gap.", "The gap in r²SCAN+rVV10 is typically 20 to 30% too narrow, by our tests.", "With spin–orbit coupling a gap in r²SCAN+rVV10 is usually too narrow, so it needn't be nearer the real one than the gap without.", "The ground state's values with spin–orbit coupling are our DFT code's without it, plus the changes that VASP finds in r²SCAN, since our DFT code can't add it with our PAW files that hold 4f electrons in the core."], "caution": "The crystal's structure or ground state is in some doubt; see the notes after the results.", "structure": {"cell": {"a": 7.766, "b": 4.482, "c": 8.507, "beta": 107.7}, "sites": [["K", "1a", 0, 0, 0], ["K", "1e", 0.5, 0.5, 0], ["Sm", "1f", 0, 0.5, 0.5], ["Ho", "1g", 0.5, 0, 0.5], ["Te", "2m", 0.2433, 0, 0.7144], ["Te", "2n", 0.2679, 0.5, 0.2884]], "relaxed_in": "r²SCAN+rVV10", "starting_structure": "a calculated one from the Alexandria database"}, "values": {"filled_shells": {"K 3p": {"electrons_per_atom": 6.0, "centre_eV": -13.78, "lower_mark_eV": -13.9, "upper_mark_eV": -13.7}, "Sm 5d": {"electrons_per_atom": 1.9, "centre_eV": null, "lower_mark_eV": null, "upper_mark_eV": -1.2}, "Ho 5d": {"electrons_per_atom": 1.8, "centre_eV": null, "lower_mark_eV": null, "upper_mark_eV": -1.2}, "Te 5s": {"electrons_per_atom": 1.7, "centre_eV": -10.13, "lower_mark_eV": -10.5, "upper_mark_eV": -9.8}, "Te 5p": {"electrons_per_atom": 4.8, "centre_eV": -1.71, "lower_mark_eV": -2.8, "upper_mark_eV": -0.7}}, "shares_within_0.3_eV_of_the_valence_band_top_percent": {"Te 5p": 95, "Sm 5d": 2, "Ho 5d": 2, "the rest": 2}, "shares_within_0.3_eV_of_the_conduction_band_bottom_percent": {"Sm 5d": 46, "Ho 5d": 33, "Te 5p": 8, "the rest": 14}, "shares_of_the_highest_filled_state_percent": {"Te 5p": 99, "the rest": 1}, "shares_of_the_lowest_empty_state_percent": {"Sm 5d": 41, "Ho 5d": 38, "Te 5p": 6, "the rest": 14}}, "ground_state": {"method": "r²SCAN+rVV10", "program": "our DFT code", "energy_above_hull_meV_per_atom": 2, "magnetic_order_without_4f_moments": "none"}, "notes_on_the_results": {"notes": ["Part of Sm 5d lies far down, among the s bands, which pull its lower mark down to −8.3 eV, and can pull its centre too, which comes out at −2.39 eV, so neither is given as a value.", "Part of Ho 5d lies far down, among the s bands, which pull its lower mark down to −8.9 eV, and can pull its centre too, which comes out at −2.48 eV, so neither is given as a value.", "The highest energy at which K 3p holds most of the states is −13.67 eV, and the next band begins 2.80 eV above that.", "The remaining notes are on the crystal's structure and ground state.", "The ground state's band edges weren't searched for again with spin–orbit coupling, so its gap with that may be too wide."]}, "run_times": {"this_property": ["Our DFT code, r²SCAN+rVV10 single point with density of states (8 atoms, 72 k-points, 728-point k-mesh for the density of states): 34 s on 16 vCPUs (Intel Xeon)."]}}